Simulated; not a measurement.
{"formula": "BN", "space_group": "P6_3/mmc", "property": "lattice thermal conductivity", "of": {"temperature_K": 600}, "method": {"name": "the phonons' Boltzmann equation with three-phonon, four-phonon and isotope scattering, and wave-like tunnelling between branches, on forces from r²SCAN+rVV10", "program": "The DFT code, phono3py 4.13 and FourPhonon 1.3, with our own scripts for the force constants", "known_error": "In our test of r²SCAN+rVV10 near 300 K on 14 crystals of layers or chains, and none of molecules, it was typically a factor of 1.4 from the measured value, and mostly too high."}, "notes": ["The conductivity is a mean over directions, for the perfect lattice as it is at 0 K, whether or not that survives to this temperature.", "The force constants were fitted to the forces in 84 randomly displaced supercells, with Born charges found by perturbation theory with r²SCAN.", "Across weak bonds the value is the least sure: in three layered crystals, other random supercells moved it by 11 to 24%, and the ratio of the best direction to the worst by up to 37%.", "The strongest bonds set the cubic forces' share, which says little of a loosely held atom.", "The carriers' medians are weighted by the heat that each mode carries, and that of the free path needn't be the product of the other two. These medians follow whichever modes still carry the heat, so more scattering can raise them.", "The carriers' speed along a direction is only its part that way, and the figures that name no direction are of the mean.", "Branches are counted from the lowest at each wavevector.", "The phonons' mesh has 3,969 wavevectors, and a listed mode's share of the heat is that of all its equivalent wavevectors together. The modes nearest Γ also stand for the longer waves that the mesh misses, so their shares, and those of the lowest frequencies, depend on the mesh. The four-phonon rates are sampled at random, so the lifetime and share of a mode that is scattered mostly that way can be far off.", "The grains' walls are taken to scatter every phonon. The values by axis within one grain have the bulk crystal's tunnelling.", "Wavevectors q are in the reciprocal axes of the conventional cell.", "The remaining notes are on the crystal's structure and ground state.", "A crystal with this formula and space group has been made, but this one began from another, predicted structure, and needn't have the same arrangement of atoms.", "The gap in r²SCAN+rVV10 is typically 20 to 30% too narrow, by our tests."], "caution": "Some of these results are doubtful; see the notes after them.", "values": {"conductivity_W_per_m_K": 130, "conductivity_by_axis_W_per_m_K": {"a": 190, "b": 190, "c": 3.9}, "isotopically_pure_conductivity_W_per_m_K": 150, "conductivity_in_100_nm_grains_W_per_m_K": 92, "conductivity_by_axis_within_one_100_nm_grain_W_per_m_K": {"a": 140, "b": 140, "c": 3.2}, "frequency_below_which_heat_is_carried_in_100_nm_grains_cm-1": {"50%": 584, "90%": 867}, "percent_of_heat_by_the_lowest_three_branches_in_100_nm_grains": 31, "lattice_thermal_diffusivity_mm2_per_s": 40, "isochoric_heat_capacity_MJ_per_m3_K": 3.27, "heat_carriers": {"median_free_path_nm": 33, "median_speed_km_per_s": 11, "median_lifetime_ps": 2.8, "percent_of_heat_capacity_that_carries_half_the_heat": 8.5}, "heat_carriers_along_the_best_direction": {"median_speed_km_per_s": 9.8, "median_lifetime_ps": 2.8, "percent_of_heat_capacity_that_carries_half_the_heat": 5.2}, "heat_carriers_along_the_worst_direction": {"median_speed_km_per_s": 2.3, "median_lifetime_ps": 2.0, "percent_of_heat_capacity_that_carries_half_the_heat": 1.1}, "frequency_below_which_heat_is_carried_cm-1": {"50%": 454, "90%": 815}, "percent_of_heat_by_frequency_cm-1": {"0 to 100": 9, "100 to 200": 18, "200 to 300": 12, "300 to 400": 9, "400 to 500": 4, "500 to 600": 5, "600 to 700": 18, "700 to 800": 12, "800 to 900": 5, "900 to 1000": 3, "over 1000": 5}, "percent_of_heat_by_branch": {"1": 6, "2": 8, "3": 21, "4": 17, "5": 17, "6": 18, "7 to 12": 13}, "modes_that_carry_the_most_heat": [{"branch": 3, "at": "q = (1/21, 0, 4/9)", "equivalent_wavevectors": 12, "frequency_cm-1": 97, "speed_km_per_s": 12, "lifetime_ps": 30, "percent_of_heat": 1.3}, {"branch": 3, "at": "q = (1/21, 0, 2/9)", "equivalent_wavevectors": 12, "frequency_cm-1": 100, "speed_km_per_s": 11, "lifetime_ps": 26, "percent_of_heat": 1.1}, {"branch": 3, "at": "q = (1/21, 0, 1/3)", "equivalent_wavevectors": 12, "frequency_cm-1": 99, "speed_km_per_s": 11, "lifetime_ps": 25, "percent_of_heat": 1.1}, {"branch": 2, "at": "q = (1/21, 0, 1/9)", "equivalent_wavevectors": 12, "frequency_cm-1": 92, "speed_km_per_s": 12, "lifetime_ps": 16, "percent_of_heat": 1.0}, {"branch": 2, "at": "q = (1/21, 0, 0)", "equivalent_wavevectors": 6, "frequency_cm-1": 92, "speed_km_per_s": 12, "lifetime_ps": 24, "percent_of_heat": 1.0}, {"branch": 6, "at": "q = (1/21, 0, 1/9)", "equivalent_wavevectors": 12, "frequency_cm-1": 150, "speed_km_per_s": 19, "lifetime_ps": 7.6, "percent_of_heat": 0.9}, {"branch": 6, "at": "q = (1/21, 0, 2/9)", "equivalent_wavevectors": 12, "frequency_cm-1": 149, "speed_km_per_s": 19, "lifetime_ps": 7.0, "percent_of_heat": 0.8}, {"branch": 2, "at": "q = (1/21, 0, 4/9)", "equivalent_wavevectors": 12, "frequency_cm-1": 96, "speed_km_per_s": 12, "lifetime_ps": 18, "percent_of_heat": 0.8}], "heat_capacity_weighted_anharmonic_linewidth_percent_of_frequency": 0.82, "cubic_forces_at_classical_thermal_displacements_percent_of_harmonic": 13, "four_phonon_percent_of_heat_carrying_phonons_scattering": 15, "tunnelling_percent_of_conductivity": 0}, "structure": {"cell": {"a": 2.5, "c": 6.587}, "sites": [["B", "2b", 0, 0, 0.25], ["N", "2c", "1/3", "2/3", 0.25]], "relaxed_in": "r²SCAN+rVV10", "starting_structure": "a calculated one from the Alexandria database"}, "ground_state": {"method": "r²SCAN+rVV10", "program": "dft", "energy_above_hull_meV_per_atom": 0, "magnetic_order": "none"}, "notes_on_the_results": {"notes": ["The conductivity would be 32% higher without four-phonon scattering, and 10% lower in the relaxation-time approximation. The rise without four-phonon scattering is more than those collisions' share suggests, partly since it rests on modes with little other scattering, which are sampled coarsely.", "By the fitted force constants, the lowest optical mode at Γ is 42 cm⁻¹, moving the atoms mostly perpendicular to c, with 56% of its kinetic energy on N and 44% on B; and the lowest mode of the waves that double the cell, at A, is 30 cm⁻¹, moving the atoms mostly perpendicular to c, with 56% of its kinetic energy on N and 44% on B. Under 40 cm⁻¹ the fit can be off by tens of cm⁻¹, and can hide a weak instability.", "In its harmonic spectrum, by frozen waves, a mode at Γ or on the zone's boundary is too soft, beside the calculation's noise, to be sure of its frequency or that it's real."]}, "run_times": {"this_property": ["Drawing of randomly displaced supercells: 1 s on 4 vCPUs (AMD EPYC).", "r²SCAN+rVV10 single point, 84 runs: from 5 s to 10 s (both of those: 20 atoms, 12 k-points) on 4 vCPUs (AMD EPYC), summing to 9.4 min.", "r²SCAN+rVV10 single point, 4 runs (32 atoms, 24 k-points): 5 to 6 s each on 16 vCPUs (AMD EPYC), summing to 21 s.", "r²SCAN DFPT permittivity and Born charges with their ground state (4 atoms, 324 k-points, further k-points of its own for the field's response): 8 s on 4 vCPUs (AMD EPYC).", "phono3py and FourPhonon, phonon Boltzmann transport with three-phonon scattering and randomly sampled four-phonon processes, after a fit of force constants to given forces (4 atoms, 3,969 three-phonon q-points): 3.5 min on 16 vCPUs (Intel Xeon).", "Together these used 1.7 vCPU-hours."]}}